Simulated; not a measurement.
{"formula": "CaPdAu2", "space_group": "P4/mmm", "property": "orbital make-up of the electronic states", "method": {"name": "r²SCAN, with Löwdin's projections of the states", "program": "our DFT code", "known_error": "In our tests on 61 crystals, our DFT code and VASP agreed within 0.05 eV on a centre and 1 point on a share nine times in ten, but another choice of orbitals often changes a share by 10 to 60% of itself, and typically moves a centre by 0.1 eV, or by 0.3 for an early metal's d and 0.7 for a metal's p."}, "notes": ["Our DFT code projects the states on free atoms' orbitals, made orthogonal by Löwdin's method, and our own script averages over energy, so counts and shares are approximate.", "A shell's centre is the mean energy of the middle 80% of its filled states, over all its element's atoms, and its marks are the means around their 10% and 90% points. Its count includes its share of the bonds, so a formally empty shell has one too.", "Energies are from the Fermi level, and states are counted down to −12 eV. A shell may have gaps between its marks, so its centre is a mean and needn't be a level. Weight in a distant band can pull a mark far out, and the centre too.", "Densities of states are of both spins, and are converged to about 5%, except beside narrow peaks and in dips. Those at the Fermi level are averaged over about 0.1 eV, so beside a steep edge they take in its tail.", "The empty d shell of Ca is projected on for the shares, and not for the counts.", "The d shell of Ca is wide enough to take in part of the neighbours' states, so its weight at the Fermi level can be too high.", "These states are calculated without spin–orbit coupling, which would split Au 5d."], "caution": "Some of these results are doubtful; see the notes after them.", "structure": {"cell": {"a": 4.19, "c": 4.201}, "sites": [["Ca", "1a", 0, 0, 0], ["Pd", "1c", 0.5, 0.5, 0], ["Au", "2e", 0, 0.5, 0.5]], "relaxed_in": "r²SCAN", "starting_structure": "a calculated one from the Alexandria database"}, "values": {"filled_shells": {"Pd 4d": {"electrons_per_atom": 9.6, "centre_eV": -2.79, "lower_mark_eV": -4.9, "upper_mark_eV": -1.9}, "Au 5d": {"electrons_per_atom": 9.8, "centre_eV": -4.84, "lower_mark_eV": -6.0, "upper_mark_eV": -3.1}}, "states_at_the_fermi_level_per_eV_per_atom": 0.23, "mean_states_per_eV_per_atom_in_ranges_from_the_fermi_level": {"−1.5 to 0 eV": 0.26, "−0.3 to 0 eV": 0.19, "0 to 0.3 eV": 0.25, "0 to 1.5 eV": 0.37}, "shares_at_the_fermi_level_percent": {"Pd 4d": 15, "Ca 3d": 12, "Au 5d": 12, "the rest": 61}, "states_at_the_fermi_level_per_eV_per_atom_of_its_element": {"Ca 3d": 0.12, "Pd 4d": 0.14, "Au 5d": 0.054}}, "ground_state": {"method": "r²SCAN", "program": "our DFT code", "energy_above_hull_meV_per_atom": 43, "magnetic_order": "none"}, "notes_on_the_results": {"notes": ["Within 1.5 eV of the Fermi level the density of states, per eV and atom and averaged over about 0.1 eV, is highest (0.51) at the lower end of that range. Within 1.5 eV of the Fermi level it is lowest (0.19) at −0.15 eV.", "The rest of the states lies in shells that aren't named, such as most elements' outer s, or in no orbital, as between the atoms. At the Fermi level it is so large that the named shells are a poor description. Most metals' empty p shells aren't projected on, so their neighbours' counts and shares take in part of that weight.", "The remaining notes are on the crystal's structure and ground state.", "Another structure of this formula, one from Alexandria in space group R-3m, lies 16 meV per atom below the crystal."]}, "run_times": {"this_property": ["Our DFT code, r²SCAN single point with density of states, 2 runs (4 atoms, 9×9×9 k-mesh, 16×16×16 k-mesh for the density of states): 16 to 41 s each on 4 vCPUs.", "Of these, the runs added for the analysis of the shells (methods run: r²SCAN) used 64 vCPU-seconds.", "Of these, the runs added for the analysis of the Fermi level (methods run: r²SCAN) used 2.7 vCPU-minutes.", "A calculation may also rest on runs that weren't added for it."]}}